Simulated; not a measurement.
{"film": "amorphous In–Ga–Zn oxide (In:Ga:Zn = 1:2:1)", "defect": "one H in an oxygen vacancy", "method": "Plane-wave PAW DFT in VASP 6.6.1, with the potentials In_d, Ga_d_GW, Zn, O and H, at 450 eV, in a periodic amorphous cell of about 72 metal atoms, made self-consistent at the one k-point (¼, ¼, ¼). Each run begins with a rough one in PBEsol, which in a charged cell gives a BRMIX warning, as it starts from neutral atoms. Every run is a single point at a structure that r²SCAN relaxed in our DFT code, in a cell that a learned potential had quenched. A defect's structure is a minimum from a search about one site. It needn't be the lowest there, nor its charge the stable one. The cell has one defect for about 100 O, and a uniform background cancels any charge. Its O are matched to the perfect film's by the least movement, which also names any vacant site, and a distance from the defect is from the nearest of that site and its H. r²SCAN and LAK are meta-GGAs, and HSE06 is a screened hybrid. A shift is a core electron's binding energy, as XPS sees it, less its element's mean in the perfect cell. An initial-state shift has no hole, and is that of the depth of r²SCAN's 1s level, for the metals too. A shift with the hole comes from the cost in total energy of taking an electron from one atom's O 1s, In 3d, Ga 2p or Zn 2p shell and out of the cell, while the valence electrons relax, without spin, and the atoms and the other core electrons are held. That cost less the 1s level's depth is set against its mean over eight O, or two atoms of that metal, drawn at random from the perfect cell, and the difference is added to the initial-state shift. A defect's cell is aligned with the perfect one on the levels of the half of the atoms that lie furthest from the defect. The atoms described are any hydroxyl's O, the nearest metal to any H on metal and, where electrons are trapped, the nearby metal or pair of metals whose spheres gain most s electrons in r²SCAN. Beside an H, those must also match the metals that hold the electrons in our DFT code. If that leaves no O or no metal, the most changed one is added, which is that within 4 Å whose 1s level the defect moves most, up or down. In, Ga and Zn count as bonded to O within 2.65, 2.35 and 2.5 Å, and to H within 2.45, 2.2 and 2.25, and H to O within 1.3.", "film's_making": "The film is modelled by 8 cubic, periodic and stoichiometric cells of 171 atoms, with no surface and no hydrogen of their own. A learned potential cooled each from a melt, at 10 K/ps from 1,900 to 700 K, at no pressure. r²SCAN relaxed the cells to zero pressure, though a cube keeps a shear stress of about 1 GPa, and aged them: it put a vacancy (neutral, and +2) or a proton at each O, or a hydride beside each metal atom, relaxed, undid that and relaxed again, and kept any form that was over 0.04 eV lower with no O–O or metal–metal bond. A wider search can still find lower ones. A sputtered or ALD film isn't made so, and its structure may differ.", "known_errors": "An initial-state shift can have the wrong sign beside a defect: in our first 450 or so defects, r²SCAN's hole added 0.4 to 1.0 eV at a hydroxyl, and took 0.3 to 1.0 eV from a metal with trapped electrons, 0.2 ± 0.1 from a hydride's metal and 0.1 ± 0.2 from an O beside a vacancy. Beside a charged defect that was alone, with no free carriers, the shifts would be roughly 0.2 eV higher for each positive charge and lower for each negative one, which can be 100% of them, and that isn't added. The few drawn atoms leave the zero of the shifts with a hole unsure by about 0.04 eV, or 8% of a shift of 0.5 eV. In five defects' cells, a cutoff of 600 eV or four k-points moved r²SCAN's shifts by at most 0.01 eV, or 2% of their mean size. Between gases, such shifts were within about 5% of those of PySCF with all electrons, though each metal had only two or three gases. No larger cell was tried, and no second code has repeated a film.", "lab_check": "Against hydroxyls' measured O 1s shifts in eight crystalline hydroxides and oxyhydroxides, r²SCAN's were 14% (0.16 eV) off on average, mostly too small, which passes our bar of 25%. LAK's and HSE06's were 12% off. In amorphous InGaZnO₄, ZnGa₂O₄ and ZnAl₂O₄, seven separations of O 1s from a metal's line, less the same in that metal's own oxide, were 92% (0.23 eV) off in r²SCAN, which misses that bar, though the sources themselves scatter by 0.1 to 0.3 eV. The shifts of metal–metal bonds in GaSe and InSe had the right sign and were 33% too small, but are too few for a test. No shift at a vacancy or a hydride was checked.", "series": "XPS shifts: single H atoms in oxygen vacancies in amorphous In–Ga–Zn oxide (In:Ga:Zn = 1:2:1)", "cell": {"name": "cell 6, site 138", "atoms_with_no_defect": "In18 Ga36 Zn18 O99", "side_Å": 13.02, "film's_density_g/cm³": 5.66}, "charge": "+1", "hydrogen_is": "H on metal", "metals_about_the_vacant_site_in_the_perfect_film": "InGa2", "atoms_within_4_Å_of_the_defect_or_described_below,_by_their_numbers_in_this_cell,_xyz_in_Å": "the vacant site: -0.04 0.25 0.30; H 170: 0.00 0.00 0.00; Ga 26: -0.89 -1.25 0.18; O 137: 2.48 0.64 -0.22; In 16: 1.31 1.22 -1.86; O 126: -1.03 -0.38 2.77; O 129: -2.67 -0.61 0.60; Ga 51: 2.56 0.16 1.56; O 73: 0.94 -0.74 -2.64; O 111: -1.48 -2.16 -1.38; O 136: -0.53 -2.76 1.14; Ga 29: -2.15 1.11 2.32; Zn 56: -1.38 2.85 -0.74; O 113: -2.10 1.29 -1.89; O 151: 0.40 2.99 -1.21; O 93: -2.64 2.11 0.73; Ga 30: -3.18 0.75 -0.51; O 163: 1.84 1.23 2.80; O 157: 2.18 -1.63 1.86; Zn 58: 0.29 0.64 3.80; O 100: -1.18 2.29 3.27; In 12: -0.04 -2.69 -2.79", "atoms": [{"line": "O 1s of atom 73", "is": "the most changed O within 4 Å", "neighbours_(and_how_many_O_each_metal_has)": "In at 2.14 Å (5 O), In at 2.17 Å (6 O), Zn at 2.18 Å (5 O), In at 2.19 Å (6 O)", "from_the_defect_Å": 2.9, "in_the_perfect_film": "In at 2.07 Å (5 O), In at 2.09 Å (6 O), In at 2.12 Å (6 O)", "moved_from_there_Å": 0.54, "initial-state_shift_in_r²SCAN_eV": -0.62, "of_which_the_change_from_the_perfect_film_eV": 0.3, "shift_with_the_hole_eV": {"r²SCAN": -0.92, "LAK": -0.93, "HSE06": -0.92}}, {"line": "Ga 2p of atom 26", "is": "the nearest metal to an H on metal", "neighbours": "O at 1.83, 1.90 and 1.93 Å; H at 1.54 Å; nearest metal Zn at 2.82 Å", "from_the_defect_Å": 1.54, "in_the_perfect_film": "O at 1.82, 1.82, 1.86 and 1.92 Å; nearest metal Zn at 2.80 Å", "moved_from_there_Å": 0.15, "initial-state_shift_in_r²SCAN_eV": 0.01, "of_which_the_change_from_the_perfect_film_eV": 0.05, "shift_with_the_hole_eV": {"r²SCAN": -0.14, "LAK": -0.13, "HSE06": -0.19}}], "other_atoms_within_4_Å": {"columns": "the atom (and its neighbours), its distance from the defect in Å, its initial-state shift in r²SCAN, and the change in that from the perfect film, in eV", "rows": ["O 137 (InGa2) 2.57 -0.10 0.30", "In 16 (5 O) 2.58 -0.34 -0.01", "O 126 (Ga2Zn) 2.74 -0.06 -0.03", "O 129 (Ga2Zn) 2.78 0.29 0.03", "Ga 51 (4 O) 2.89 0.26 0.56", "O 111 (InGa2) 2.96 -0.17 -0.01", "O 136 (GaZn2) 3.04 -0.30 -0.07", "Ga 29 (4 O) 3.04 0.01 -0.12", "Zn 56 (4 O) 3.10 0.18 -0.15", "O 113 (Ga2Zn) 3.11 0.29 -0.19", "O 151 (InGaZn) 3.15 -0.03 0.08", "O 93 (InGa2Zn) 3.22 0.71 -0.09", "Ga 30 (4 O) 3.28 0.52 -0.10", "O 163 (GaZn2) 3.28 -0.17 0.28", "O 157 (InGa2) 3.30 0.10 0.19", "Zn 58 (5 O) 3.54 -0.61 -0.30", "O 100 (InGaZn) 3.78 -0.62 -0.09", "In 12 (6 O) 3.88 -0.51 0.15"]}, "initial-state_shifts_in_r²SCAN_of_the_cell's_98_O": {"mean_change_from_the_perfect_film_of_the_12_within_4_Å_eV": 0.06, "greatest_eV": {"here": 0.98, "at_the_same_sites_in_the_perfect_film": 1.08}, "number_over_+0.8_eV": {"here": 1, "at_the_same_sites_in_the_perfect_film": 3}}, "rough_addition_to_the_shifts_beside_the_defect_if_it_were_alone,_with_no_background_or_free_carriers,_as_a_point_charge_in_the_film's_calculated_static_permittivity_eV": 0.21, "mean_seconds_for_one_hole_on_16_vCPUs,_with_the_last_two_starting_from_r²SCAN's_orbitals": {"the start in PBEsol": 650, "r²SCAN": 711, "LAK": 585, "HSE06": 3393}, "run_times": ["r²SCAN ground state, with core levels and field gradients, in VASP, 2 runs (171 atoms): 638 to 1,251 s each on 16 vCPUs (AMD EPYC, Intel Xeon).", "single points with a core hole in r²SCAN, then LAK, then HSE06, in VASP, 2 runs (171 atoms): 4,775 to 5,908 s each on 16 vCPUs (AMD EPYC, Intel Xeon).", "LAK ground state, with core levels and field gradients, in VASP (171 atoms): 868 s on 16 vCPUs (Intel Xeon).", "HSE06 ground state, with core levels and field gradients, in VASP (171 atoms): 2,811 s on 16 vCPUs (AMD EPYC)."]}